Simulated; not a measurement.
{"formula": "MgTi2O5", "space_group": "Cmcm", "property": "an insulator's gap by GW with its levels iterated, and r²SCAN's screening held", "method": {"name": "evGW₀, starting from the crystal as relaxed in r²SCAN", "program": "VASP 6.6.1; our DFT code", "as_run": ["evGW₀, by VASP on top of our DFT code's G₀W₀, on the structure that r²SCAN relaxed in our DFT code, without spin–orbit coupling or phonons. The levels in G are iterated, while the orbitals and the screening stay r²SCAN's."], "by_quantity": ["band gap, least direct gap: evGW₀"], "in_general": "The quasiparticle levels are put back into the Green's function until they reproduce themselves, while the orbitals and the screening stay r²SCAN's. That suits s and p semiconductors, and fails where r²SCAN's bands are poor. Spin–orbit coupling and phonons are left out. On nine simple solids it missed measured gaps, with phonons' effect removed, by 0.1 eV on average and 0.4 at worst. Those tests extrapolated the basis, where this calculation takes our DFT code's correction for it, and their errors needn't hold where compact d or f levels form a band edge. Our DFT code calculates the first step and VASP the further cycles. Our own scripts extrapolate the first step in k-points, apply our DFT code's correction for the incomplete basis, add the cycles' change, and interpolate onto denser bands.", "caveats": ["Real samples have Mg and Ti partly exchanged. This is the fully ordered structure."]}, "notes": ["evGW₀, by VASP on top of our DFT code's G₀W₀, on the structure that r²SCAN relaxed in our DFT code, without spin–orbit coupling or phonons. The levels in G are iterated, while the orbitals and the screening stay r²SCAN's."], "caution": "Some of these results are doubtful; see the notes after them.", "structure": {"cell": {"a": 3.728, "b": 9.724, "c": 10.015}, "sites": [["Mg", "4c", 0, 0.196, 0.25], ["Ti", "8f", 0, 0.1328, 0.5672], ["O", "4c", 0, 0.7833, 0.25], ["O", "8f", 0, 0.0465, 0.113], ["O", "8f", 0, 0.3137, 0.0623]], "relaxed_in": "r²SCAN", "starting_structure": "a calculated one from the Materials Project"}, "values": {"band_gap_by_evGW₀_in_eV": 5.2, "least_direct_gap_by_evGW₀_in_eV": 5.26}, "notes_on_the_results": {"notes": ["Band gap by evGW₀: 5.20 eV, indirect, from Γ to the zone-boundary point k = (0, 1, 0). The least direct gap is 5.26 eV, at Γ. Other k-points, in another valley or along a flat band, lie so near an edge in energy that whether the gap is direct is too close to tell. Here k is in the reciprocal axes of the conventional cell.", "Between the two edge states r²SCAN gives a gap of 3.26 eV, one step of GW from it gives 4.72 and evGW₀ gives 5.20.", "One step keeps only the share Z of the correction, 0.75 at the top and 0.74 at the bottom.", "Convergence: the first step is our DFT code's, extrapolated in its k-mesh, and with that program's own correction for its incomplete basis, which VASP's cycles lack. What the cycles add to it is VASP's, on 12 k-points with the screening cut off at 100 eV. The numerical error is about ±0.26 eV, its largest part from the first step. That error's share from the basis isn't measured for this crystal, but is taken as 40% of G₀W₀'s correction for it, and at least 0.25 eV, with more for the cycles.", "The compact d levels of Ti converge very slowly with the basis in GW, so where they form a band edge, the gap rests on our DFT code's correction for that basis, and may be off by a few tenths of an eV. But its accuracy isn't established for Ti, where the error may be larger."], "on_the_method": {"caveats": ["The compact d levels of Ti converge very slowly with the basis in GW, so where they form a band edge, the gap rests on our DFT code's correction for that basis, and may be off by a few tenths of an eV. But its accuracy isn't established for Ti, where the error may be larger.", "The numerical error is about ±0.26 eV, its largest part from the first step. That error's share from the basis isn't measured for this crystal, but is taken as 40% of G₀W₀'s correction for it, and at least 0.25 eV, with more for the cycles."], "uncertainty_of_the_calculation": {"band gap": "0.26 eV"}}}, "run_times": {"this_calculation": ["Our DFT code, G₀W₀@r²SCAN quasiparticle energies with their ground state, 2 runs (16 atoms, 476 bands, 100 eV screening cutoff): 3.1 min (12 k-points) and 11 min (24 k-points) on 4 vCPUs (Intel Xeon).", "Our DFT code, G₀W₀@r²SCAN quasiparticle energies without the basis correction, with their ground state (16 atoms, 24 k-points, 476 bands, 100 eV screening cutoff): 1.8 min on 4 vCPUs (Intel Xeon).", "Our DFT code, G₀W₀@r²SCAN quasiparticle energies with the basis correction, with their ground state (16 atoms, 24 k-points, 350 bands, 101 eV screening cutoff): 1.8 min on 4 vCPUs (Intel Xeon).", "Our DFT code, r²SCAN single point with band energies (16 atoms, 48 k-points, bands at 9 k-points): 11 s on 4 vCPUs (AMD EPYC)."]}}